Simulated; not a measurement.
{"formula": "CaMnGe2O7", "space_group": "C2", "property": "electric field gradients and quadrupole couplings", "method": {"name": "r²SCAN+U (U = 1.7 eV on Mn)", "program": "dft", "known_error": "In our tests on 74 crystals, none a known magnet or with a U, 83 quadrupole couplings lay typically 10% from the measured ones, but small ones can be far off, and in four salts with nearly degenerate d orbitals Fe's Mössbauer splittings were mostly 1.6 to 3 times too large."}, "notes": ["The gradients are for atoms at rest. Vzz is the tensor's principal value of largest size. A coupling is the size of eQVzz/h, for the isotope's tabulated quadrupole moment Q (Stone, IAEA, INDC(NDS)-0833, 2021). A site's number counts its element's sites in the structure's order.", "The gradients are those of the magnetic state, whose order, uneven filling of the orbitals or slight distortion can give a site a gradient or an asymmetry that the structure's symmetry forbids. Where it makes a site's atoms differ, the largest is given. An NQR line leaves out the hyperfine field of that order, which would split it.", "The remaining notes are on the crystal's structure and ground state.", "In our tests on oxides, the gap in r²SCAN with a U missed measured ones by 0.5 eV on average, and was about as often too wide as too narrow.", "r²SCAN+U can choose the wrong magnetic order, or give one to a crystal that really has none."], "caution": "Some of these results are doubtful; see the notes after them.", "values": {"sites": {"Ca": {"Vzz_1e21_V_per_m2": -5.83, "asymmetry": 0.84, "isotope": "43Ca", "quadrupole_coupling_size_MHz": 5.76, "highest_NQR_line_MHz": 1.14}, "Mn": {"Vzz_1e21_V_per_m2": -5.77, "asymmetry": 0.02, "Vzz_axis": "towards a neighbouring O", "isotope": "55Mn", "quadrupole_coupling_size_MHz": 46.0, "highest_NQR_line_MHz": 13.8}, "Ge": {"Vzz_1e21_V_per_m2": 5.92, "asymmetry": 0.86, "isotope": "73Ge", "quadrupole_coupling_size_MHz": 28.1, "highest_NQR_line_MHz": 4.39}, "O1": {"Vzz_1e21_V_per_m2": 9.67, "asymmetry": 0.57, "isotope": "17O", "quadrupole_coupling_size_MHz": 5.98, "highest_NQR_line_MHz": 1.7}, "O2": {"Vzz_1e21_V_per_m2": 11.8, "asymmetry": 0.61, "isotope": "17O", "quadrupole_coupling_size_MHz": 7.3, "highest_NQR_line_MHz": 2.06}, "O3": {"Vzz_1e21_V_per_m2": 13.4, "asymmetry": 0.36, "isotope": "17O", "quadrupole_coupling_size_MHz": 8.32, "highest_NQR_line_MHz": 2.44}, "O4": {"Vzz_1e21_V_per_m2": 10.4, "asymmetry": 0.51, "isotope": "17O", "quadrupole_coupling_size_MHz": 6.47, "highest_NQR_line_MHz": 1.86}}}, "structure": {"cell": {"a": 6.794, "b": 8.246, "c": 4.703, "beta": 99.88}, "sites": [["Ca", "2a", 0, 0, 0], ["Mn", "2a", 0, 0.599, 0], ["Ge", "4c", 0.2238, 0.2663, 0.4265], ["O", "2b", 0, 0.1752, 0.5], ["O", "4c", 0.1113, 0.7757, 0.2464], ["O", "4c", 0.1796, 0.4443, 0.2268], ["O", "4c", 0.2081, 0.6077, 0.786]], "relaxed_in": "r²SCAN+U (U = 1.7 eV on Mn)", "starting_structure": "a calculated one from the Alexandria database"}, "ground_state": {"method": "r²SCAN+U", "program": "dft", "energy_above_hull_meV_per_atom": 84, "magnetic_order": "ferromagnetic", "kind_of_order_is_decided_in_this_method": false}, "notes_on_the_results": {"notes": ["By Löwdin's projections, Mn's d orbitals hold 4.89 electrons, and dxy + dx²−y² − (dxz + dyz)/2 − dz² is −0.06, with z along the axis of Vzz. These counts move charge from anions to cations, so they compare only between sites with like neighbours, and to about 0.03 electron. A positive imbalance makes Vzz more positive, but uneven p orbitals, which aren't counted, often outweigh it.", "Where the asymmetry is near 1, Vzz's sign and axis say little.", "The remaining notes are on the crystal's structure and ground state.", "The magnetic order is undecided, since the lowest states are too close to rank with confidence."]}, "run_times": {"this_property": ["r²SCAN+U single point with electric field gradients (11 atoms, 384 k-points, spin-polarised): 27 s on 16 vCPUs (AMD EPYC).", "r²SCAN+U single point (11 atoms, 384 k-points, spin-polarised): 50 s on 16 vCPUs (AMD EPYC).", "Together these used 21 vCPU-minutes."]}}